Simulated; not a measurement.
{"formula": "Sr2Pd4AuSb3", "space_group": "P-4m2", "property": "electric field gradients and quadrupole couplings", "method": {"name": "r²SCAN", "program": "our DFT code", "known_error": "These runs use's own PAW data, which differ from the ground state's."}, "notes": ["The gradients are for atoms at rest. Vzz is the tensor's principal value of largest size. A coupling is the size of eQVzz/h, for the isotope's tabulated quadrupole moment Q (Stone, IAEA, INDC(NDS)-0833, 2021). A site's number counts its element's sites in the structure's order.", "Spin–orbit coupling is left out, which can move the gradients at and beside Au and Sb. In our tests it moved some heavy elements' by next to nothing, and Bi's in Bi₂Se₃ by over half."], "values": {"sites": {"Sr": {"Vzz_1e21_V_per_m2": -0.05, "asymmetry": 0.35, "isotope": "87Sr", "quadrupole_coupling_size_MHz": 0.377, "highest_NQR_line_MHz": 0.062}, "Pd1": {"Vzz_1e21_V_per_m2": 2.12, "asymmetry": 0.0, "isotope": "105Pd", "quadrupole_coupling_size_MHz": 33.8, "highest_NQR_line_MHz": 10.1}, "Pd2": {"Vzz_1e21_V_per_m2": 2.65, "asymmetry": 0.0, "isotope": "105Pd", "quadrupole_coupling_size_MHz": 42.3, "highest_NQR_line_MHz": 12.7}, "Pd3": {"Vzz_1e21_V_per_m2": 2.51, "asymmetry": 0.47, "isotope": "105Pd", "quadrupole_coupling_size_MHz": 40.0, "highest_NQR_line_MHz": 11.5}, "Au": {"Vzz_1e21_V_per_m2": 13.1, "asymmetry": 0.0, "Vzz_axis": "along c", "isotope": "197Au", "quadrupole_coupling_size_MHz": 174, "highest_NQR_line_MHz": 86.9}, "Sb1": {"Vzz_1e21_V_per_m2": -12.1, "asymmetry": 0.0, "isotope": "121Sb", "quadrupole_coupling_size_MHz": 159, "highest_NQR_line_MHz": 47.8}, "Sb2": {"Vzz_1e21_V_per_m2": 0.96, "asymmetry": 0.61, "isotope": "121Sb", "quadrupole_coupling_size_MHz": 12.6, "highest_NQR_line_MHz": 3.55}}}, "structure": {"cell": {"a": 4.643, "c": 10.588}, "sites": [["Sr", "2g", 0, 0.5, 0.2534], ["Pd", "1a", 0, 0, 0], ["Pd", "1b", 0.5, 0.5, 0], ["Pd", "2g", 0, 0.5, 0.6278], ["Au", "1c", 0.5, 0.5, 0.5], ["Sb", "1d", 0, 0, 0.5], ["Sb", "2g", 0, 0.5, 0.8731]], "relaxed_in": "r²SCAN", "starting_structure": "a calculated one from the Alexandria database"}, "ground_state": {"method": "r²SCAN", "program": "our DFT code", "energy_above_hull_meV_per_atom": 13, "magnetic_order": "none"}, "notes_on_the_results": {"notes": ["By Löwdin's projections in our DFT code, Au's d orbitals hold 9.75 electrons, and dxy + dx²−y² − (dxz + dyz)/2 − dz² is 0.00, with z along the axis of Vzz. These counts move charge from anions to cations, so they compare only between sites with like neighbours, and to about 0.03 electron. A positive imbalance makes Vzz more positive, but uneven p orbitals, which aren't counted, often outweigh it.", "The gradient at Pd1, Pd2 and Pd3 is what is left of large parts that cancel. In our repeats of gradients over 0.3 × 10²¹ V/m² that passed our other checks, our DFT code's and VASP's sizes differed by over a quarter at 3 of 36 sites of Pd.", "The gradient at Au is less sure than the known error says. Those of linear gold(I) were 11 to 38% too small, and those of square-planar gold(III) up to 1.9 mm/s off, most of all where the measured one is near zero.", "At Sr, Pd1, Pd2, Pd3, Sb1 and Sb2, a coarser mesh of k-points may change the gradient by up to a quarter, or by 0.04 × 10²¹ V/m² where it is small."]}, "run_times": {"this_property": ["Our DFT code, r²SCAN single point with electric field gradients (10 atoms, 1,690 k-points): 2.1 min on 4 vCPUs (Intel Xeon).", "Our DFT code, r²SCAN single point with electric field gradients on a coarser k-mesh as a check (10 atoms, 784 k-points): 40 s on 4 vCPUs (Intel Xeon).", "Our DFT code, r²SCAN single point (10 atoms, 384 k-points): 46 s on 4 vCPUs (AMD EPYC).", "Together these used 14 vCPU-minutes."]}}